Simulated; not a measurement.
{"formula": "Hf2Cr3Si", "space_group": "P6_3/mmc", "property": "relaxed structure and formation energy", "method": {"name": "r²SCAN", "program": "dft", "known_error": "On magnetic metals in our tests, it missed measured formation enthalpies by 0.08 eV per atom and volumes by 2% on average. Its competing phases and elements may have used any of our builds. Put on one zero, their energies agreed within 0.13 meV per atom in nine of ten, but about one magnetic run in fifty ended in another state."}, "notes": ["A learned potential took the relaxation's first steps, and DFT finished it. No distortion of lower symmetry was looked for, except any that an order of spins or orbitals brings, so the crystal may be unstable against one.", "The values with spin–orbit coupling rest on a further run, with no atom moved and the spins started along c. All the others leave it out.", "The hull is built from a list of measured and predicted phases of these elements, in the same method. Most of those were relaxed by a learned potential and then loosely by DFT, which in a few left the potential's cell as it was.", "In our tests the cohesive energies of 22 transition metals missed by 0.4 eV per atom on average, and a compound carries its elements' errors in proportion.", "The states at the Fermi level are averaged over about 0.1 eV.", "The formation energy is relative to hcp Hf, antiferromagnetic bcc Cr and diamond Si.", "Our list of phases has no other structure of this formula, so none was compared.", "The relaxed crystal is itself among the listed phases, one from the Materials Project.", "r²SCAN puts the magnetic metals Cr, Fe and Co too low in energy beside many of their compounds, so one that has been made can seem unstable, most of all where that element is among its competing phases. In our tests, the formation energies of CoSb, Co₂P, Zr₂Co, HfCo₂, FeGe, FeSi and Cr₃Si lay about 0.1 to 0.2 eV per atom above measured ones, but those of Pt's alloys with Cr or Fe (CrPt₃, FePt, FePt₃ and Fe₃Pt) lay about as far below.", "r²SCAN can give a metal moments that are too large, or that the real one lacks, and can choose the wrong order."], "caution": "Some of these results are doubtful; see the notes after them.", "values": {"formation_energy_eV_per_atom": -0.223, "energy_above_hull_meV_per_atom": 171, "cohesive_energy_eV_per_atom": 4.87, "band_gap_eV": 0.0, "states_at_fermi_level_per_eV_per_atom": 0.81, "unenhanced_sommerfeld_coefficient_mJ_per_K2_per_mol_of_atoms": 1.91, "density_g_per_cm3": 9.98, "volume_Å3_per_atom": 15.01, "magnetic_order": "antiferromagnetic", "kind_of_order_is_decided_in_this_method": true, "net_moment_μB_per_formula_unit": 0.0, "formation_energy_with_spin_orbit_eV_per_atom": -0.228, "band_gap_with_spin_orbit_eV": 0.0, "states_at_fermi_level_with_spin_orbit_per_eV_per_atom": 0.8, "dimensions_of_bonding": 3, "is_polar": false, "nearest_neighbours_Å": {"Cr–Cr": 2.41, "Cr–Si": 2.55, "Hf–Cr": 2.94}, "neighbours": {"Hf": "9 Cr at 2.94 Å, 3 Si at 2.95 Å and 4 Hf (1 at 3.05 and 3 at 3.09 Å)", "Cr": "4 Cr (2 at 2.41 and 2 at 2.62 Å), 2 Si at 2.55 Å and 6 Hf at 2.94 Å [icosahedron]", "Si": "6 Cr at 2.55 Å and 6 Hf at 2.95 Å [icosahedron]"}, "lowest_mixture_of_other_formulas": [{"formula": "Hf2Si", "space_group": "I4/mcm", "share_of_atoms": 0.5, "formation_energy_eV_per_atom": -0.789, "structure_is_from": "the Materials Project"}, {"formula": "Cr", "share_of_atoms": 0.5}], "energy_above_that_mixture_meV_per_atom": 171}, "structure": {"cell": {"a": 5.03, "c": 8.219}, "sites": [["Hf", "4f", "1/3", "2/3", 0.0646], ["Cr", "6h", 0.8265, 0.653, 0.25], ["Si", "2a", 0, 0, 0]], "relaxed_in": "r²SCAN", "before_relaxation": {"source": "a calculated one from the Materials Project", "space_group": "P6_3/mmc", "cell": {"a": 4.991, "c": 8.269}, "sites": [["Hf", "4f", "1/3", "2/3", 0.0634], ["Cr", "6h", 0.8275, 0.655, 0.25], ["Si", "2a", 0, 0, 0]]}}, "notes_on_the_results": {"notes": ["In its magnetic order, a distortion shifts atoms by up to 0.02 Å, which is averaged out in the structure that is given."]}, "run_times": {"relaxation_and_ground_state": ["r²SCAN single point, 2 runs (12 atoms): 8 s (75 k-points, spin-polarised) and 23 s (600 k-points) on 4 vCPUs (Intel Xeon 6975P-C).", "r²SCAN relaxation (12 atoms, 320 k-points, 7 steps): 17 s on 4 vCPUs (AMD EPYC 9R45).", "r²SCAN single point, 6 runs (12 atoms, light settings): from 6 s (320 k-points) to 73 s (320 k-points, spin-polarised) on 4 vCPUs, summing to 3.1 min.", "r²SCAN single point, 17 runs (spin-polarised): from 11 s (12 atoms, 320 k-points, light settings) to 1.9 min (24 atoms, 160 k-points, light settings) on 16 vCPUs, summing to 12 min.", "r²SCAN single point, 2 runs (12 atoms, spin-polarised): 40 s (75 k-points) and 59 s (320 k-points, light settings) on 4 vCPUs.", "r²SCAN relaxation, 6 runs (12 atoms): from 7 s (320 k-points, 6 steps) to 55 s (320 k-points, spin-polarised, 7 steps) on 16 vCPUs (AMD EPYC), summing to 3.3 min.", "r²SCAN single point with band energies (12 atoms, 500 k-points, bands at 223 k-points, spin-polarised): 65 s on 16 vCPUs (AMD EPYC).", "r²SCAN single point with density of states (12 atoms, 108 k-points, 864-point k-mesh for the density of states, spin-polarised): 17 s on 16 vCPUs (AMD EPYC).", "r²SCAN+SOC single point with density of states (12 atoms, 108 k-points, 864-point k-mesh for the density of states): 69 s on 16 vCPUs (AMD EPYC).", "Together these used 5.1 vCPU-hours."]}}